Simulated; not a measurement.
{"material": "amorphous SiO₂/largely crystalline HfO₂ with an oxide layer of 50% Na and 50% Nb", "family": "dipole layers between amorphous silica and largely crystalline hafnia", "design": {"dopant": "Na", "codopant": "Nb", "share": 50}, "added_cations_1e14_per_cm2": {"Na": 3.63, "Nb": 3.63}, "method": "Learned potentials made this structure. NEP89 quenched the two films, and PET-MAD relaxed them, and then, with every mass set to 25 u, melted the middle of the stack at 5000 K, held it at 3200 K for 4.5 ps, cooled it to 1400 K in 9 ps and then to 100 K, and relaxed it. r²SCAN at 500 eV (PAW, Γ point, dipole correction) then relaxed it for up to 12 steps, towards 0.12 eV/Å. Atoms tagged 0 stayed where the potentials put them, and those tagged 2 moved as one body. The undoped stacks' and crystalline oxides' values were calculated beforehand in the DFT code, with the same PAW files. A threshold shift is the vacuum step of a blank, which is the same stack with a layer of HfO₂, less this stack's.", "check_against_measurements": "This method missed its check: for six elements, differences between mean shifts were 0.32 V off, where 0.25 was allowed and predicting no change gives 0.44. That supports a large change's direction, and not its size. The other quantities are unchecked. No measured shift was compared for Na. No measured shift was compared for Nb.", "limits": "There is no silicon channel, gate metal or fixed charge, and the layer was put at the interface by hand. The potentials have no explicit long-range electrostatics. PET-MAD's energies favour large dipoles more than r²SCAN's do, so it probably exaggerates differences between layers. The slab's free faces can set its gap. The melt's height is fixed by an assumed volume for each oxide, which the added thickness mostly repeats.", "note": "This is one small glass. Its step scatters from glass to glass by 0.6 to 1.2 V, depending on the layer, so only the mean of many is a prediction. A state's shares are as the DFT code divides it among the atoms, and another division would give other shares.", "zero_of_the_shifts": "The blank only adds HfO₂ to HfO₂, which should shift nothing, yet its vacuum step lies 0.26 ± 0.05 V from that of the stack with no layer, for an unknown cause. So the zero of these shifts is unsure by about that much, and those from the blank were mostly more negative than the measured ones.", "threshold_shift_of_all_cells_V": {"mean": -1.181, "standard_error": 0.086, "cells": 126, "mean_from_the_stack_with_no_layer": -0.92}, "r2SCAN": {"vacuum_step_hafnia_less_silica_eV": -0.089, "slab_gap_eV": 3.348, "highest_filled_state_shares": {"Si": 0.0, "O": 0.94, "Hf": 0.04, "Na": 0.0, "Nb": 0.01}, "lowest_empty_state_shares": {"Si": 0.0, "O": 0.32, "Hf": 0.06, "Na": 0.0, "Nb": 0.62}, "threshold_shift_V": -1.419, "largest_force_left_eV_per_angstrom": 0.092, "dopants": {"Na": {"effective_coordination_number": 4.56, "oxygen_bond_angstrom": 2.368, "share_of_its_oxygens_on_Si": 0.94, "share_of_its_oxygens_on_Hf": 0.0}, "Nb": {"effective_coordination_number": 4.73, "oxygen_bond_angstrom": 1.934, "share_of_its_oxygens_on_Si": 0.16, "share_of_its_oxygens_on_Hf": 0.74}}, "Si_O_Si_bridges": 44, "oxygens_on_one_Si": 8, "O_O_bonds": 0}, "structure_from_the_learned_potentials": {"cell_angstrom": [10.5, 10.5, 29.0], "elements": "Si O O O O O O Si O Si O O Si O Si Si O O O O O O O Si O Si Si Si O Si O O Si O Si O O O Si Si O O O O O O Si Si O O O O O O Si Si O O O O O Si Si O O O O Si O Si O Si O Hf Hf O Hf Hf Hf O O Hf Hf O O Hf Hf O Hf O O O O O O O Hf O Hf Hf O O O Hf O O O O O O Hf O O Hf O O O Hf O O O Hf O O O Hf O Hf O O O O O O O Hf Hf O Hf Hf O O O O O O Na Na Nb Nb O Nb O O O O O Na Na O O O Nb O", "tags": "00010101010100010110011010101001110000010110100111100011001011001011111012222121222122121121212221111221221122111111122222211221112121211221211111111111111111111111", "positions_angstrom": [[4.192, 7.309, 6.253], [10.113, 2.678, 6.929], [5.676, 0.878, 5.131], [4.484, 4.678, 12.12], [7.445, 2.252, 6.637], [4.228, 7.347, 12.085], [2.158, 2.069, 6.408], [4.42, 8.943, 11.548], [2.629, 6.923, 6.026], [1.457, 2.332, 12.599], [1.363, 6.406, 8.354], [2.476, 5.664, 10.715], [7.486, 5.762, 8.588], [6.693, 7.176, 8.474], [5.198, 10.013, 5.95], [8.397, 0.295, 9.818], [8.448, 8.192, 6.387], [7.721, 5.187, 10.083], [8.985, 7.147, 11.532], [10.499, 6.681, 5.986], [5.989, 3.708, 5.263], [3.66, 3.02, 10.28], [0.853, 7.648, 10.682], [3.377, 1.341, 7.203], [8.695, 1.717, 15.014], [1.363, 6.176, 6.726], [7.154, 1.947, 14.417], [5.959, 2.256, 6.014], [3.088, 9.737, 11.726], [1.162, 3.162, 7.089], [6.44, 9.789, 6.972], [8.909, 4.731, 12.467], [1.152, 6.226, 9.954], [9.447, 0.085, 10.929], [8.837, 1.728, 7.234], [5.156, 6.067, 5.894], [8.263, 9.516, 8.79], [6.666, 4.734, 7.634], [5.213, 7.354, 9.091], [10.248, 4.91, 13.412], [4.788, 8.552, 5.347], [5.362, 2.103, 11.852], [4.878, 5.996, 9.894], [4.737, 2.256, 7.114], [6.878, 0.697, 10.367], [1.644, 3.34, 8.645], [6.424, 5.077, 6.04], [6.292, 0.775, 11.882], [7.437, 1.284, 12.909], [3.024, 2.605, 12.877], [10.026, 4.954, 15.018], [8.926, 6.031, 7.904], [8.643, 1.626, 8.842], [3.774, 10.405, 6.62], [4.144, 3.12, 11.856], [8.966, 5.58, 11.085], [4.245, 7.67, 7.851], [7.83, 5.786, 5.539], [5.046, 8.638, 10.048], [1.404, 4.589, 6.403], [0.193, 8.888, 12.951], [10.489, 7.6, 12.117], [8.938, 6.659, 6.394], [8.978, 0.225, 6.622], [0.914, 1.222, 13.642], [2.813, 1.052, 8.701], [10.362, 5.268, 10.274], [2.335, 2.305, 9.691], [1.393, 1.926, 10.976], [3.976, 5.968, 11.269], [5.638, 9.844, 12.27], [8.029, 9.513, 7.179], [5.843, 8.913, 18.373], [9.559, 1.458, 23.442], [4.311, 9.291, 22.341], [0.812, 7.852, 23.866], [6.06, 1.456, 23.442], [4.029, 3.091, 18.375], [9.559, 6.707, 23.441], [6.153, 0.853, 15.032], [2.561, 8.174, 22.049], [7.809, 9.294, 22.344], [2.561, 6.704, 23.438], [4.217, 4.341, 20.159], [0.807, 5.411, 23.808], [0.81, 4.04, 22.339], [9.492, 0.332, 19.758], [7.805, 5.414, 23.814], [2.666, 0.307, 19.72], [7.547, 5.995, 15.396], [7.811, 2.606, 23.868], [4.384, 9.053, 16.228], [6.06, 2.926, 22.053], [4.274, 9.617, 20.312], [7.811, 7.855, 23.869], [4.31, 7.852, 23.867], [7.809, 4.044, 22.342], [2.36, 6.962, 17.858], [9.587, 5.662, 19.764], [6.118, 10.082, 16.503], [7.788, 9.471, 20.107], [2.56, 2.924, 22.047], [4.308, 2.603, 23.867], [6.013, 0.128, 19.735], [7.805, 0.165, 23.817], [9.548, 0.205, 21.857], [5.997, 3.911, 18.377], [7.859, 4.233, 20.156], [0.813, 2.602, 23.866], [2.556, 0.2, 21.856], [2.604, 5.705, 19.681], [7.762, 1.486, 20.082], [4.456, 1.502, 19.599], [7.836, 2.825, 18.592], [2.543, 9.416, 18.276], [0.804, 6.841, 19.896], [7.914, 6.814, 20.033], [0.811, 9.29, 22.34], [9.559, 8.179, 22.053], [6.055, 0.204, 21.857], [0.807, 0.162, 23.81], [4.31, 4.042, 22.34], [2.557, 5.45, 21.855], [2.395, 1.785, 18.231], [7.849, 3.796, 16.688], [6.06, 6.704, 23.441], [6.054, 5.453, 21.855], [6.199, 5.577, 19.656], [9.608, 6.827, 17.772], [0.832, 9.552, 20.199], [4.311, 0.161, 23.812], [0.766, 4.253, 20.201], [6.061, 8.177, 22.053], [6.546, 1.035, 17.895], [9.548, 5.454, 21.856], [5.966, 4.568, 16.181], [7.871, 8.136, 18.331], [9.56, 2.928, 22.053], [2.56, 1.455, 23.44], [0.86, 8.34, 18.523], [4.31, 5.41, 23.811], [2.338, 4.275, 18.312], [9.653, 4.264, 18.272], [9.561, 1.731, 18.211], [0.756, 1.576, 19.997], [0.489, 6.273, 12.963], [6.149, 2.762, 9.329], [9.041, 10.219, 13.084], [8.844, 5.427, 16.461], [0.046, 1.472, 15.437], [0.43, 10.406, 16.079], [0.781, 2.882, 18.594], [4.732, 6.323, 16.54], [4.456, 6.732, 19.344], [4.44, 3.382, 16.478], [9.597, 9.336, 18.357], [7.034, 6.164, 17.852], [2.104, 9.621, 13.84], [1.067, 9.967, 10.882], [0.662, 3.658, 12.993], [6.52, 3.414, 14.54], [0.722, 2.786, 16.539], [4.13, 7.714, 17.54], [7.628, 8.905, 16.465]]}, "structure_after_r2SCAN": {"cell_angstrom": [10.5, 10.5, 29.0], "elements": "Si O O O O O O Si O Si O O Si O Si Si O O O O O O O Si O Si Si Si O Si O O Si O Si O O O Si Si O O O O O O Si Si O O O O O O Si Si O O O O O Si Si O O O O Si O Si O Si O Hf Hf O Hf Hf Hf O O Hf Hf O O Hf Hf O Hf O O O O O O O Hf O Hf Hf O O O Hf O O O O O O Hf O O Hf O O O Hf O O O Hf O O O Hf O Hf O O O O O O O Hf Hf O Hf Hf O O O O O O Na Na Nb Nb O Nb O O O O O Na Na O O O Nb O", "tags": "00010101010100010110011010101001110000010110100111100011001011001011111012222121222122121121212221111221221122111111122222211221112121211221211111111111111111111111", "positions_angstrom": [[4.192, 7.309, 6.253], [10.113, 2.678, 6.929], [5.676, 0.878, 5.131], [4.522, 4.62, 12.092], [7.445, 2.252, 6.637], [4.216, 7.277, 12.07], [2.158, 2.069, 6.408], [4.374, 8.875, 11.55], [2.629, 6.923, 6.026], [1.559, 2.176, 12.559], [1.363, 6.406, 8.354], [2.5, 5.575, 10.679], [7.486, 5.762, 8.588], [6.693, 7.176, 8.474], [5.198, 10.013, 5.95], [8.424, 0.281, 9.813], [8.448, 8.192, 6.387], [7.73, 5.117, 10.056], [8.995, 6.989, 11.562], [10.499, 6.681, 5.986], [5.989, 3.708, 5.263], [3.684, 2.999, 10.256], [0.852, 7.521, 10.732], [3.377, 1.341, 7.203], [8.828, 1.21, 14.945], [1.363, 6.176, 6.726], [7.253, 1.436, 14.469], [5.959, 2.256, 6.014], [3.037, 9.64, 11.765], [1.162, 3.162, 7.089], [6.44, 9.789, 6.972], [8.951, 4.527, 12.416], [1.162, 6.139, 9.946], [9.49, 0.071, 10.907], [8.837, 1.728, 7.234], [5.156, 6.067, 5.894], [8.263, 9.516, 8.79], [6.666, 4.734, 7.634], [5.213, 7.354, 9.091], [10.29, 4.668, 13.378], [4.788, 8.552, 5.347], [5.469, 2.092, 11.761], [4.897, 5.976, 9.872], [4.737, 2.256, 7.114], [6.894, 0.612, 10.338], [1.644, 3.34, 8.645], [6.424, 5.077, 6.04], [6.282, 0.68, 11.837], [7.445, 1.032, 12.882], [3.124, 2.473, 12.836], [10.116, 4.481, 14.974], [8.926, 6.031, 7.904], [8.643, 1.626, 8.842], [3.774, 10.405, 6.62], [4.207, 3.058, 11.818], [8.99, 5.437, 11.074], [4.245, 7.67, 7.851], [7.83, 5.786, 5.539], [5.011, 8.62, 10.049], [1.404, 4.589, 6.403], [0.19, 8.73, 12.973], [10.494, 7.428, 12.166], [8.938, 6.659, 6.394], [8.978, 0.225, 6.622], [1.043, 1.052, 13.587], [2.813, 1.052, 8.701], [10.377, 5.164, 10.23], [2.352, 2.292, 9.679], [1.458, 1.803, 10.941], [3.993, 5.903, 11.242], [5.582, 9.786, 12.241], [8.029, 9.513, 7.179], [5.98, 8.19, 18.376], [9.679, 0.656, 23.456], [4.431, 8.489, 22.355], [0.932, 7.05, 23.879], [6.18, 0.654, 23.456], [4.131, 2.345, 18.4], [9.679, 5.905, 23.454], [6.406, 0.206, 15.062], [2.681, 7.373, 22.062], [7.929, 8.492, 22.358], [2.68, 5.902, 23.452], [4.345, 3.578, 20.179], [0.926, 4.61, 23.821], [0.93, 3.239, 22.353], [9.617, -0.413, 19.773], [7.925, 4.612, 23.828], [2.772, -0.452, 19.728], [7.627, 5.311, 15.431], [7.931, 1.804, 23.882], [4.509, 8.398, 16.274], [6.18, 2.125, 22.066], [4.385, 8.835, 20.309], [7.931, 7.054, 23.882], [4.429, 7.051, 23.88], [7.928, 3.242, 22.356], [2.502, 6.224, 17.938], [9.684, 4.9, 19.798], [6.267, 9.388, 16.5], [7.918, 8.706, 20.106], [2.68, 2.122, 22.061], [4.428, 1.801, 23.88], [6.128, -0.633, 19.753], [7.925, -0.637, 23.83], [9.668, -0.597, 21.871], [6.109, 3.18, 18.404], [7.972, 3.462, 20.18], [0.932, 1.801, 23.88], [2.675, -0.602, 21.87], [2.76, 4.971, 19.712], [7.882, 0.724, 20.09], [4.566, 0.721, 19.591], [7.94, 2.076, 18.596], [2.625, 8.679, 18.259], [0.919, 6.04, 19.937], [8.015, 6.062, 20.057], [0.93, 8.489, 22.354], [9.678, 7.377, 22.067], [6.175, -0.598, 21.87], [0.926, -0.64, 23.823], [4.43, 3.24, 22.353], [2.676, 4.648, 21.869], [2.491, 1.052, 18.252], [7.955, 3.084, 16.696], [6.18, 5.902, 23.455], [6.174, 4.651, 21.868], [6.322, 4.822, 19.697], [9.726, 6.111, 17.814], [0.961, 8.753, 20.225], [4.43, -0.64, 23.826], [0.849, 3.441, 20.223], [6.181, 7.375, 22.067], [6.664, 0.317, 17.912], [9.667, 4.652, 21.869], [6.04, 3.931, 16.283], [8.014, 7.411, 18.342], [9.679, 2.126, 22.067], [2.68, 0.653, 23.453], [0.97, 7.55, 18.571], [4.429, 4.609, 23.825], [2.457, 3.542, 18.366], [9.748, 3.546, 18.295], [9.689, 1.013, 18.24], [0.875, 0.783, 20.024], [0.462, 6.099, 13.022], [6.35, 2.775, 9.429], [9.049, 10.039, 12.999], [8.921, 4.733, 16.489], [0.192, 1.037, 15.381], [0.659, 9.943, 15.87], [0.888, 2.157, 18.646], [4.856, 5.697, 16.597], [4.605, 5.99, 19.377], [4.514, 2.718, 16.522], [9.746, 8.62, 18.351], [7.184, 5.4, 17.873], [2.123, 9.325, 13.908], [1.053, 9.853, 10.92], [0.766, 3.524, 12.828], [6.528, 2.852, 14.608], [0.829, 2.247, 16.595], [4.24, 7.078, 17.605], [7.766, 8.197, 16.496]]}, "run_times": ["melt and quench of 2 cells with the learned potential PET-MAD, 64 runs (164 atoms): 2,143 to 8,063 s each on 4 vCPUs (AMD EPYC, Intel Xeon).", "r²SCAN relaxation, 127 runs (164 atoms): 98 to 1,112 s each on 16 vCPUs (AMD EPYC, Intel Xeon).", "HSE06 single point, 3 runs (164 atoms): 463 to 929 s each on 16 vCPUs (AMD EPYC, Intel Xeon)."]}